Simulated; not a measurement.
{"property": "capture of carriers at a defect's level", "host": "Hf₀.₅Zr₀.₅O₂ in hafnia's polar orthorhombic form, with Hf and Zr in alternate (001) planes", "formula": "HfZrO4", "space_group": "Pc", "defect": "N on a site of O", "symbol": "N_O", "level": "(+2/+1)", "method": "Every value is calculated by DFT, and not measured, in our plane-wave PAW DFT code. Each is under its method's name: the screened hybrid HSE06; DD-r²SCAN, which is r²SCAN with a share of 1/ε∞ = 0.205 of unscreened exact exchange; the middle-range hybrid HISS; or plain r²SCAN, whose gap is too narrow. The cell has 144 sites, on r²SCAN's lattice, with one mean-value k-point and smooth cutoffs centred on 510 eV (HSE06 and HISS) and 540 eV (DD-r²SCAN and r²SCAN). Each charge's start came from a search of many sites, shapes and spins in r²SCAN and HSE06, on an earlier build. HSE06 relaxed those starts. To find two states that a downhill path joins, one charge's structure is then given the other charge and relaxed. Each method relaxed both states at those spins, and followed each along the line through the minima, with closed shells kept unpolarised. Lower electronic states were searched for at both minima's structures, and not at the other points. The points take a looser SCF tolerance than the default, which moved a test's energy by under 0.2 meV. Where the carrier leaves its orbital on the defect, the difference of the two curves is extended as a straight line. Levels have Kumagai and Oba's correction (Phys. Rev. B 89, 195205), and count from that method's own band edges. The ions beyond the cell are added, as a second vibration that a point charge displaces, to the relaxation energies, Huang–Rhys factors, light, barriers and cross-sections. Cross-sections follow Alkauskas, Yan and Van de Walle (Phys. Rev. B 90, 075202), on each method's anharmonic curves. All take HSE06's electron–phonon coupling with the bands within 26 meV of the edge, uncorrected for the cell's charge, and a point charge's Sommerfeld factor at HSE06's harmonic mean mass. That analysis is by our own code. There is no spin–orbit coupling, dispersion term, vibrational entropy or narrowing of the gap by vibrations.", "lab_check": {"result": "This kind missed most of the marks that were set before it was compared with measurements. Only its levels passed. The figures are HSE06's, mostly for Si, Ge and GaN, and no gate oxide or silicon nitride was checked.", "levels": "Passed in HSE06 and DD-r²SCAN, and missed in the other two. 55 of 57 were found, and missed by 0.13 eV on average (10% of the gap), and by up to 0.67. DD-r²SCAN's missed by 0.13, HISS's by 0.18 and r²SCAN's by 0.28. Differences within a host missed by 0.14 eV, which is 90% of their mean size, though those over 0.2 eV had the right sign in 93% of pairs. The only three in oxides (Ga₂O₃ and ZnO) were all about 0.4 eV too shallow (34 to 71% of their depth). HSE06's gaps of GaN and AlN are 8% too narrow, and the other hybrids' 5 to 16% too wide. Oxides' gaps may be further off.", "relaxation_energies": "Missed. 20 were too large by 0.17 eV on average (53% of the measured mean), as an offset and not a factor, and the other hybrids' were larger still. In GaN about 0.07 eV of that comes from how the measured ones are defined. Changes within a host were good to 28%, and those over 0.1 eV had the right sign in 96% of pairs. Ten phonon energies were 37% too low, largely as they leave out the ions beyond the cell.", "light": "Missed. All 16 energies were too low, by 0.45 eV on average (17%; DD-r²SCAN's missed by 12% and HISS's by 11%) and by up to 1.3 in ZnO, though changes over 0.2 eV within a host all had the right sign. Ten widths in GaN were within 11% on average, but their order was unreliable.", "cross_sections": "Missed badly. 30 of 44 got a value. The 16 that release under three times their relaxation energy were off by a median factor of 10, and by up to 10⁵. The other 14 were off by a median factor of about 6,000, and by up to 10¹⁰ or more, nearly all too low, as were all 7 at attractive centres.", "barriers": "Missed. The cross-sections' own had a value for only 11, which missed by 0.02 eV on average, or as much as their size. Of the 16 classical barriers on the curves, 8 were under 0.1 eV, and the rest were 0.12 to 2.3 eV. So a high barrier or a small cross-section here doesn't show that the real capture is slow."}, "known_error": "A random sample, of 69 levels of 25 defects, was repeated in HSE06 in a cell about twice as large, at one k-point. In gaps over 2 eV the levels moved by 0.3% of the gap on average, the relaxation energies by 1.5% of their mean and the barriers by 5% of theirs. In narrower gaps those were 1.3%, 7% and 27%, the last mostly in a few cases. Cross-sections typically moved under twofold, but at worst by over 10⁵ (in Ge). By the later, fuller set of those repeats, about one in nine distances between the minima, and one in seven Huang–Rhys factors, moved by 10% or more. Searching 26 crossings in all coordinates changed their barriers by about 20% of their mean, and lowered 5 by over 0.1 eV. In a small cell, VASP's HSE06 repeated 172 sums of the two relaxation energies to 0.3% of their mean in the wider gaps, and to 0.5% in the narrower. In one more it ended in another electronic state, and was 55% higher. A barrier that rests on an extended curve is rough. Searching 61 defects again, with three times the random moves, found a lower state at 7 of their 183 stable charges (4%).", "definitions": "Q is the mass-weighted distance along the straight line from the higher charge's minimum (x = 0) to the lower's (x = 1). A charge's relaxation energy is its energy at the other's structure above its own minimum. Its phonon energy is from the cell's curvature along Q about that minimum, and its Huang–Rhys factor counts the phonons in its relaxation. A barrier on the curves is the least classical energy at which the two states meet, with the carrier at its band's edge. Tunnelling or a crossing off the line can make a real activation energy far lower, and a repulsive centre's field adds to it. Marcus's is (released − λ)²/4λ, for the mean relaxation energy λ, where the two are within twofold. A capture is inverted if it releases more than the final charge's relaxation energy. Light's energies are vertical ones, between the level and that band's edge. They're given where they lie in the gap and both charges keep the carrier on the defect, and don't show that it glows. A width is at half height, for a Gaussian. It takes one vibration along the line for all those in the cell, and so is narrower than they would give wherever soft and stiff ones both take part. A cross-section is for direct capture by many phonons alone, into one final structure, and is the coefficient over √(3kT/m), with the density-of-states mass. It leaves out capture through excited or hydrogen-like states, other vibrations, Auger capture and light, so a real one can be far larger. The carrier is taken to be in its band, though many oxides trap holes by themselves. A host's atom between the sites, with an empty site beside it, has sometimes just swung aside by about 1 Å, with its bonds whole. A small v is a vacancy.", "notes_with_values_in_HSE06_unless_they_name_another_method": ["In this host HSE06 traps a hole with no defect, about 0.35 eV from its band's edge. So a defect binds one only by as much as its level is deeper than that."], "band_gap_eV": {"HSE06": 5.62, "DD-r²SCAN": 6.33, "HISS": 6.49, "r²SCAN": 4.47}, "level_above_valence_band_eV": {"HSE06": 2.17, "DD-r²SCAN": 2.57, "HISS": 2.8, "r²SCAN": 1.36}, "distance_between_the_minima_u½Å": {"HSE06": 2.65, "DD-r²SCAN": 2.69, "HISS": 2.63, "r²SCAN": 2.74}, "longest_move_of_an_atom_Å": {"HSE06": 0.22, "DD-r²SCAN": 0.23, "HISS": 0.21, "r²SCAN": 0.26}, "part_of_each_relaxation_energy_from_ions_beyond_the_cell_eV": 0.29, "states": [{"charge": 2, "net_spin_μB": 1, "structure_in_HSE06": "One N lies 0.99 Å from a 3-fold site of O, with 1 O at 1.37 Å, 1 Hf at 2.10 Å and 1 Zr at 2.21 Å.", "relaxation_energy_eV": {"HSE06": 1.26, "DD-r²SCAN": 1.3, "HISS": 1.35, "r²SCAN": 1.16}, "phonon_energy_meV": {"HSE06": 36, "DD-r²SCAN": 36, "HISS": 38, "r²SCAN": 34}, "Huang_Rhys_factor": {"HSE06": 30.0, "DD-r²SCAN": 31.0, "HISS": 32.0, "r²SCAN": 29.0}}, {"charge": 1, "net_spin_μB": 0, "structure_in_HSE06": "One N lies 0.78 Å from a 3-fold site of O, with 1 O at 1.53 Å, 1 Hf at 2.02 Å and 1 Zr at 2.13 Å.", "relaxation_energy_eV": {"HSE06": 1.22, "DD-r²SCAN": 1.26, "HISS": 1.3, "r²SCAN": 1.16}, "phonon_energy_meV": {"HSE06": 32, "DD-r²SCAN": 32, "HISS": 34, "r²SCAN": 30}, "Huang_Rhys_factor": {"HSE06": 33.0, "DD-r²SCAN": 34.0, "HISS": 33.0, "r²SCAN": 33.0}}], "electron_capture": {"reaction": "N_O(+2) + e⁻ → N_O(+1)", "centre": "attractive", "energy_released_eV": {"HSE06": 3.45, "DD-r²SCAN": 3.76, "HISS": 3.7, "r²SCAN": 3.1}, "Marcus's_barrier_eV": {"HSE06": 0.98, "DD-r²SCAN": 1.21, "HISS": 1.07, "r²SCAN": 0.81}, "emitted_light_eV": {"HSE06": 2.23, "DD-r²SCAN": 2.51, "HISS": 2.4, "r²SCAN": 1.95}, "its_width_at_0_K_eV": {"HSE06": 0.55, "DD-r²SCAN": 0.56, "HISS": 0.57, "r²SCAN": 0.53}, "absorbed_light_that_frees_the_carrier_eV": {"HSE06": 4.71, "DD-r²SCAN": 5.06, "HISS": 5.05, "r²SCAN": 4.27}, "doubts_on_the_cross_section": "An attractive centre often captures much faster through its hydrogen-like states.", "direct_multiphonon_cross_section_at_300_K_cm²": {"HSE06": 1e-24, "DD-r²SCAN": "under 1e-24", "HISS": "under 1e-24", "r²SCAN": 6.7e-23}, "in_HSE06": {"coupling_eV_per_u½Å": 0.0072, "coupling_taken_at": "N_O(+1)", "Sommerfeld_factor_at_300_K": 18.0, "coefficient_at_300_K_cm³_per_s": 8.7e-18, "cross_section_cm²": {"150 K": "under 1e-24", "450 K": 2.2e-23}}}, "hole_capture": {"reaction": "N_O(+1) + h⁺ → N_O(+2)", "centre": "repulsive", "energy_released_eV": {"HSE06": 2.17, "DD-r²SCAN": 2.57, "HISS": 2.8, "r²SCAN": 1.36}, "barrier_rests_on_an_extended_curve_in": "r²SCAN", "barrier_on_the_curves_eV": {"r²SCAN": 0.01}, "Marcus's_barrier_eV": {"HSE06": 0.17, "DD-r²SCAN": 0.33, "HISS": 0.41, "r²SCAN": 0.01}, "emitted_light_eV": {"HSE06": 0.91, "DD-r²SCAN": 1.27, "HISS": 1.45, "r²SCAN": 0.2}, "its_width_at_0_K_eV": {"HSE06": 0.55, "DD-r²SCAN": 0.56, "HISS": 0.58}, "absorbed_light_that_frees_the_carrier_eV": {"HSE06": 3.39, "DD-r²SCAN": 3.82, "HISS": 4.1, "r²SCAN": 2.52}, "direct_multiphonon_cross_section_at_300_K_cm²": {"HSE06": 6.2e-19, "DD-r²SCAN": 1.6e-20, "HISS": 2.9e-21, "r²SCAN": 4.2e-17}, "its_range_among_the_hybrids_in_decades": 2.3, "in_HSE06": {"coupling_eV_per_u½Å": 0.011, "coupling_taken_at": "N_O(+2)", "Sommerfeld_factor_at_300_K": 0.016, "coefficient_at_300_K_cm³_per_s": 4.6e-12, "cross_section_cm²": {"150 K": 6.1e-20, "450 K": 2.6e-18}, "its_activation_energy_near_300_K_eV": 0.09}}, "agreement_between_methods": {"the_level_lies": {"in the gap's lower half": "HSE06, DD-r²SCAN, HISS and r²SCAN"}, "the_lower_barrier_on_the_curves_is": {"the hole's": "HSE06, DD-r²SCAN, HISS and r²SCAN"}, "the_electron's_capture_is": {"inverted": "HSE06, DD-r²SCAN, HISS and r²SCAN"}, "the_hole's_capture_is": {"inverted": "HSE06, DD-r²SCAN, HISS and r²SCAN"}, "range_of_λ_among_the_hybrids_as_percent_of_its_mean": 7}, "atoms_in_HSE06": {"orbital_that_takes_the_carrier": "By Löwdin's projections at x = 0.5 and one k-point, which can make like atoms differ, it has 64% on N1 (mostly p) and 10% on O1 (mostly p), and 1% on the half of the atoms that is furthest from the defect.", "bonds_and_near_distances_that_change_most_Å_from_+2_to_+1": ["Hf2–N1 3.262 → 2.984", "O1–N1 1.373 → 1.526", "Zr1–O1 2.971 → 2.828", "Zr1–N1 2.213 → 2.126", "Hf1–N1 2.102 → 2.017", "Hf1–O5 2.073 → 2.140"], "columns": "atom | place at x = 0, in Å from the defect's middle | move to x = 1, in Å | moments at x = 0 and 1, in μB | Bader charges likewise", "nearest_atoms": ["N1 | 0.00 0.00 0.00 | -0.20 -0.07 0.08 | 0.65 0.00 | -0.51 -0.97", "Hf1 | -0.10 1.79 1.09 | -0.02 -0.08 -0.07 | 0.03 0.00 | 2.70 2.68", "Zr1 | -0.30 -1.26 -1.79 | 0.01 0.06 0.08 | 0.01 0.00 | 2.71 2.70", "O2 | 1.03 -2.25 -0.41 | 0.01 -0.04 0.00 | 0.01 0.00 | -1.37 -1.38", "O3 | 0.54 0.48 -2.46 | 0.02 0.00 -0.05 | 0.03 0.00 | -1.34 -1.35", "Hf2 | -2.84 -1.27 0.98 | 0.06 0.00 0.00 | 0.01 0.00 | 2.76 2.75", "O4 | -2.08 -0.10 2.54 | -0.04 -0.04 0.09 | 0.01 0.00 | -1.38 -1.38", "O5 | 1.23 2.93 2.21 | 0.00 -0.02 -0.02 | 0.00 0.00 | -1.38 -1.38"]}, "curves_in_HSE06": {"columns": "x | Q in u½Å | the cell's energy in eV above its own minimum, of N_O(+2) | of N_O(+1). Brackets mark a point that the curve leaves out, as one charge's electrons are changing their state there or before it, and a dash one that wasn't obtained.", "points": ["-1.44 | -3.82 | 2.610 | 5.963", "-1.07 | -2.85 | 1.412 | 4.280", "-0.72 | -1.91 | 0.613 | 2.896", "-0.36 | -0.97 | 0.152 | 1.786", "0.00 | 0.00 | 0.000 | 0.936", "0.25 | 0.66 | 0.066 | 0.517", "0.75 | 1.99 | 0.564 | 0.055", "1.00 | 2.65 | 0.971 | 0.000", "1.40 | 3.70 | 1.792 | 0.132", "1.85 | 4.90 | (2.900) | 0.587", "2.33 | 6.17 | (3.720) | 1.384", "2.85 | 7.56 | – | 2.575"]}, "host_crystal": {"primitive_cell_Å": ["0.0000 5.0511 0.0000", "-0.0077 0.0000 5.0781", "5.2654 0.0000 -0.0080"], "supercell_matrix": [[-2, 1, -1], [1, -2, -1], [-1, -2, 1]], "nearest_image_Å": 12.5, "means_over_directions_in_r²SCAN": {"optical_permittivity": 4.88, "static_permittivity": 23.6, "mean_longitudinal_optical_phonon_meV": 83}, "masses_of_one_band_and_valley_in_HSE06": {"electron": {"density_of_states": 1.8, "harmonic_mean": 1.8}, "hole": {"density_of_states": 2.5, "harmonic_mean": 1.7}}}, "notes_on_the_results": {"notes_with_values_in_HSE06_unless_they_name_another_method": ["This N_O(+1) lies 0.38 eV above the lowest that was found at that charge, and so is metastable. The level between the two charges' lowest states is at 1.79 eV from the valence band's edge."]}, "run_times": ["HSE06 relaxation and search for lower electronic states in our DFT code, 4 runs (144 atoms): 27 to 37 s each on one H100.", "HSE06 in our DFT code: both charges' relaxations, the points of both curves, and the searches for lower electronic states (144 atoms): 210 s on one H100.", "HSE06 relaxation of the perfect supercell, and band edges in the primitive cell, in our DFT code (144 atoms): 24 s on one H200.", "HSE06 electron–phonon couplings with the band edges in our DFT code (144 atoms): 154 s on one H100.", "DD-r²SCAN in our DFT code: both charges' relaxations, the points of both curves, and the searches for lower electronic states (144 atoms): 255 s on one H100.", "DD-r²SCAN relaxation of the perfect supercell, and band edges in the primitive cell, in our DFT code (144 atoms): 24 s on one H200.", "HISS in our DFT code: both charges' relaxations, the points of both curves, and the searches for lower electronic states (144 atoms): 283 s on one H100.", "HISS relaxation of the perfect supercell, and band edges in the primitive cell, in our DFT code (144 atoms): 34 s on one H200.", "r²SCAN in our DFT code: both charges' relaxations, the points of both curves, and the searches for lower electronic states (144 atoms): 1,097 s on 32 vCPUs (Intel Xeon).", "r²SCAN relaxation of the perfect supercell, and band edges in the primitive cell, in our DFT code (144 atoms): 17 s on 32 vCPUs (AMD EPYC)."]}